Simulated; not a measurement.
{"formula": "Cs2Mo7O22", "space_group": "C2/c", "property": "band gap", "method": {"name": "HSE06, without phonons or spin–orbit coupling, but for the values that name the coupling", "program": "dft"}, "notes": ["Coordinates of k are in the reciprocal axes of the conventional cell."], "values": {"band_gap_eV": 4.15, "gap_type": "direct", "valence_top_at": "Γ", "conduction_bottom_at": "Γ", "least_direct_gap_eV": 4.15, "band_gap_with_spin_orbit_eV": 4.15}, "structure": {"cell": {"a": 22.063, "b": 5.505, "c": 19.591, "beta": 124.51}, "sites": [["Cs", "8f", 0.1507, 0.1629, 0.1742], ["Mo", "4e", 0, 0.1237, 0.25], ["Mo", "8f", 0.0387, 0.2441, 0.9056], ["Mo", "8f", 0.1627, 0.357, 0.8618], ["Mo", "8f", 0.1906, 0.3142, 0.5268], ["O", "8f", 0.0153, 0.0194, 0.1677], ["O", "8f", 0.0216, 0.4751, 0.6423], ["O", "8f", 0.0374, 0.1938, 0.9904], ["O", "8f", 0.0759, 0.198, 0.8204], ["O", "8f", 0.0754, 0.3129, 0.3035], ["O", "8f", 0.1303, 0.0811, 0.4742], ["O", "8f", 0.1329, 0.4208, 0.9563], ["O", "8f", 0.1733, 0.394, 0.7827], ["O", "8f", 0.1913, 0.3439, 0.6141], ["O", "8f", 0.219, 0.3608, 0.4325], ["O", "8f", 0.226, 0.1301, 0.9194]], "relaxed_in": "r²SCAN", "starting_structure": "a measured one from the Crystallography Open Database"}, "ground_state": {"method": "r²SCAN", "program": "dft", "energy_above_hull_meV_per_atom": 4, "band_gap_eV": 3.12, "magnetic_order": "none"}, "notes_on_the_results": {"notes": ["The valence bands are as high at a point near k = (0.67, 0, −0.22), to within 0.01 eV.", "Spin–orbit coupling doesn't change the gap in r²SCAN on this structure, and so is taken not to change HSE06's."], "on_the_method": {"known_error": "In our tests on 35 oxides of early transition metals to which it gave over 4 eV, HSE06's gap was always wider than the measured one, mostly an edge of absorption, by 1.0 eV on average."}}, "run_times": {"this_property": ["HSE06 single point with band energies (62 atoms, 5 k-points, bands at 7 k-points): 49 s on 32 vCPUs (Intel Xeon).", "r²SCAN+SOC single point with band energies (62 atoms, 16 k-points, with a search for the band edges over many further k-points): 92 s on 16 vCPUs (Intel Xeon).", "Together these used 51 vCPU-minutes.", "Of these, the runs added for a study of the band edges with spin–orbit coupling (methods run: r²SCAN+SOC) used 25 vCPU-minutes.", "A calculation may also rest on runs that weren't added for it."]}}